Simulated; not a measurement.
{"formula": "Sc2MgS", "space_group": "R3m", "property": "plasma frequency and Fermi velocity", "method": {"name": "r²SCAN", "program": "The DFT code and BoltzTraP2 26.3.1", "known_error": "In our tests on 28 metals, its plasma frequencies missed the measured ones by 13% in the median and were mostly too high, most of all in the magnets Fe and FeSn, at 1.7 and 2.6 times the measured."}, "notes": ["BoltzTraP2 interpolated the bands from 968 irreducible k-points. The sums over the Fermi surface are at 300 K, without spin–orbit coupling. The plasma frequency is Drude's, unscreened. All electrons are taken to have one mean free path λ, which isn't calculated. Correlations that make electrons heavier are left out.", "These are the figures of the magnetic order that is given, and can change much with that order."], "caution": "The crystal's structure or ground state is in some doubt; see the notes after the results.", "structure": {"cell": {"a": 3.516, "c": 24.49}, "sites": [["Sc", "3a", 0, 0, 0], ["Sc", "3a", 0, 0, 0.2109], ["Mg", "3a", 0, 0, 0.4375], ["S", "3a", 0, 0, 0.6059]], "relaxed_in": "r²SCAN", "starting_structure": "a calculated one from the Alexandria database"}, "values": {"plasma_frequency_eV": 2.76, "rms_fermi_velocity_1e5_m_per_s": 2.92, "resistivity_times_mean_free_path_1e-16_ohm_m2": 21.0, "lowest_plasma_frequency_eV": 2.39, "highest_plasma_frequency_eV": 2.94, "resistivity_times_mean_free_path_along_best_axis_1e-16_ohm_m2": 18.4, "resistivity_times_mean_free_path_along_worst_axis_1e-16_ohm_m2": 29.0}, "ground_state": {"method": "r²SCAN", "program": "dft", "energy_above_hull_meV_per_atom": 77, "magnetic_order": "antiferromagnetic", "kind_of_order_is_decided_in_this_method": false}, "notes_on_the_results": {"notes": ["The plasma frequency is 2.94 eV in the ab plane and 2.39 along c, with a root mean square of 2.76. On their own k-mesh, these sums have 0.75 states per eV and atom at the Fermi level.", "The resistivity times λ is 18.4 × 10⁻¹⁶ Ω m² in the ab plane and 29.0 along c, with a harmonic mean of 21.0.", "The remaining notes are on the crystal's structure and ground state.", "Another structure of this formula, one from Alexandria in space group R-3m, lies 40 meV per atom below the crystal.", "The magnetic order is undecided, since the lowest states are too close to rank with confidence. DFT often gives a metal weak moments that the real one lacks, so this one's may not be real."]}, "run_times": {"this_property": ["r²SCAN single point with band energies, 7 runs (8 atoms, 1,323 k-points, spin-polarised): from 21 s (bands at 132 k-points) to 80 s (bands at 320 k-points) on 16 vCPUs, summing to 5.5 min.", "BoltzTraP2, band interpolation and Boltzmann transport, 4 runs (8 atoms, 12 bands): from 4 s (52 irreducible k-points) to 9 s (968 irreducible k-points) on 4 vCPUs (AMD EPYC), summing to 21 s.", "Together these used 90 vCPU-minutes."]}}